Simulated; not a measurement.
{"formula": "AgBi2", "space_group": "C2/m", "property": "Bader charges", "method": {"name": "r²SCAN+rVV10, with Bader's analysis of the density", "program": "our DFT code", "known_error": "In our tests on over 100 crystals, our DFT code's and VASP's mean charges of an element differed by 0.01 e in the median, and by about 0.3 e at most, in perchlorates, where our DFT code's match a calculation with all the electrons."}, "notes": ["A Bader charge is not an oxidation state: in a salt it's usually smaller, and in an alloy it also counts how the atoms share the space.", "Our own script averages the atoms' charges, and gives any maximum of the density on a bond between two like atoms of a non-metal or metalloid to those atoms.", "Electrons between the atoms, as in an electride, count as an atom's unless the density has a maximum there.", "The values leave out spin–orbit coupling."], "structure": {"cell": {"a": 4.819, "b": 4.653, "c": 7.5, "beta": 104.14}, "sites": [["Ag", "2a", 0, 0, 0], ["Bi", "4i", 0.4521, 0, 0.7102]], "relaxed_in": "r²SCAN+rVV10", "starting_structure": "a calculated one from the Alexandria database"}, "values": {"mean_charges_e": {"Ag": -0.08, "Bi": 0.04}, "mean_basin_volumes_Å3": {"Ag": 20.7, "Bi": 30.4}}, "ground_state": {"method": "r²SCAN+rVV10", "program": "our DFT code", "energy_above_hull_meV_per_atom": 132, "magnetic_order": "none"}, "run_times": {"this_property": ["Our DFT code, r²SCAN+rVV10 single point with Bader charges (3 atoms, 2,800 k-points): 13 s on 16 vCPUs (AMD EPYC)."]}}